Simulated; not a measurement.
{"formula": "Mn2BrCl3", "space_group": "C2/m", "property": "magnetic ground state among collinear orders", "method": {"name": "r²SCAN+U+rVV10 (U = 1.7 eV on Mn)", "program": "dft", "known_error": "On oxides and halides with a U in our tests, it told rightly whether a magnet has a net moment or is an antiferromagnet in 158 of 184, missed measured ordered moments by 0.3 μB on average, and gave an order to 10 of 11 that really have none. Its competing phases and elements may have used any of our builds. Put on one zero, their energies agreed within 0.13 meV per atom in nine of ten, but about one magnetic run in fifty ended in another state."}, "notes": ["The moments are spins alone, and a site's is that within a sphere whose radius is about 0.4 of its atom's shortest bond.", "A label such as Mn1 counts that element's sites, in the structure's order.", "In our tests on five chlorides and bromides, the gap in r²SCAN with a U was up to 1.5 eV too narrow."], "caution": "Some of these results are doubtful; see the notes after them.", "structure": {"cell": {"a": 15.952, "b": 3.74, "c": 12.92, "beta": 131.52}, "sites": [["Mn", "4i", 0.2519, 0, 0.1257], ["Mn", "4i", 0.2455, 0, 0.6202], ["Br", "4i", 0.1223, 0, 0.1881], ["Cl", "4i", 0.1329, 0, 0.696], ["Cl", "4i", 0.3669, 0, 0.5535], ["Cl", "4i", 0.3646, 0, 0.0532]], "relaxed_in": "r²SCAN+U+rVV10 (U = 1.7 eV on Mn)", "starting_structure": "a calculated one from the Alexandria database"}, "values": {"magnetic_order": "antiferromagnetic", "kind_of_order_is_decided_in_this_method": true, "net_moment_μB_per_formula_unit": 0.0, "site_moments_μB": {"Mn1": [4.49, -4.49], "Mn2": [4.49, -4.49], "Br": [0.07, -0.07], "Cl1": [0.08, -0.08], "Cl2": [0.08, -0.08], "Cl3": [0.08, -0.08]}, "list_of_orders": [{"order": "the ground state's order (spins opposed in none of the Mn2–Mn2 pairs at 3.71 Å, none of the Mn1–Mn1 pairs at 3.71 Å, none of the Mn1–Mn2 pairs at 3.75 Å and all of the Mn2–Mn2 pairs at 6.23 Å)", "energy_meV_per_magnetic_atom": -0.7}, {"order": "spins opposed in none of the Mn2–Mn2 pairs at 3.71 Å, none of the Mn1–Mn1 pairs at 3.71 Å, all of the Mn1–Mn2 pairs at 3.75 Å and all of the Mn2–Mn2 pairs at 6.23 Å", "energy_meV_per_magnetic_atom": -0.3}, {"order": "spins opposed in all of the Mn2–Mn2 pairs at 3.71 Å, none of the Mn1–Mn1 pairs at 3.71 Å, none of the Mn1–Mn2 pairs at 3.75 Å and none of the Mn2–Mn2 pairs at 6.23 Å", "energy_meV_per_magnetic_atom": -0.3}, {"order": "parallel spins", "energy_meV_per_magnetic_atom": 0}]}, "ground_state": {"method": "r²SCAN+U+rVV10", "program": "dft", "energy_above_hull_meV_per_atom": 4}, "notes_on_the_results": {"notes": ["By their coarse meshes of k-points, the list's energies can be several meV off.", "The lowest orders that were compared lie within 1 meV per magnetic atom of each other, so in this method the crystal would order only below about 10 K, if at all, unless other pairs of spins couple more strongly.", "Spins are parallel out to 3.75 Å, and opposed in all of the Mn2–Mn2 pairs at 6.23 Å and in all of the Mn1–Mn2 pairs at 6.29 Å. The spins form alternating (100) layers, 6.0 Å apart.", "This is the lowest state found from 32 collinear starts. The list's distances and energies, per Mn, are from rougher runs with fewer k-points, on the structure relaxed from parallel spins. With the full k-points, and relaxed only where that promised a gain, this state lies 0.7 meV per Mn below parallel spins. Relaxing this order promised next to no gain, so its structure is the one to which the parallel start relaxed. The list leaves out further states, from −0.2 up."]}}